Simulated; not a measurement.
{"formula": "FeRuIr4", "space_group": "Cmc2_1", "property": "magnetic ground state among collinear orders", "method": {"name": "r²SCAN", "program": "dft", "known_error": "On metals of V to Ni other than oxides and halides in our tests, it told rightly whether a magnet has a net moment or is an antiferromagnet in 82 of 96, made strong magnets' net moments 14% too large on average, and gave moments to 13 of 22 that have no magnetic order. Its competing phases and elements may have used any of our builds. Put on one zero, their energies agreed within 0.13 meV per atom in nine of ten, but about one magnetic run in fifty ended in another state."}, "notes": ["The moments are spins alone, and a site's is that within a sphere whose radius is about 0.4 of its atom's shortest bond.", "A label such as Ir3 counts that element's sites, in the structure's order.", "The values with spin–orbit coupling rest on a further run, with no atom moved and the spins started along c. All the others leave it out.", "r²SCAN puts the magnetic metals Cr, Fe and Co too low in energy beside many of their compounds, so one that has been made can seem unstable, most of all where that element is among its competing phases.", "Plain r²SCAN's moments in the antiferromagnetic metals that we tested were about right where the measured ones are large, but 1 to 2 μB too high where those are about 2 μB or less. Plain r²SCAN also gives moments, small or large, to many metals that have no magnetic order."], "caution": "Some of these results are doubtful; see the notes after them.", "values": {"magnetic_order": "antiferromagnetic", "kind_of_order_is_decided_in_this_method": true, "net_moment_μB_per_formula_unit": 0.0, "site_moments_μB": {"Fe": [3.12, -3.12], "Ir3": [0.04, -0.04]}, "with_spin_orbit": {"sizes_of_spin_moments_μB": {"Fe": 3.12}}, "without_it_on_the_same_k_points": {"sizes_of_spin_moments_μB": {"Fe": 3.12}}, "list_of_orders": [{"order": "the ground state's order (spins opposed in none of the Fe–Fe pairs at 2.71 Å, all at 5.13 Å, all at 6.39 Å and none at 7.13 Å)", "energy_meV_per_magnetic_atom": -89}, {"order": "spins opposed in none of the Fe–Fe pairs at 2.71 Å, all at 5.13 Å, none at 6.39 Å and all at 7.13 Å", "energy_meV_per_magnetic_atom": -46}, {"order": "spins opposed in none of the Fe–Fe pairs at 2.71 Å, half at 5.13 Å, half at 6.39 Å and none at 7.13 Å", "energy_meV_per_magnetic_atom": -41}, {"order": "spins opposed in none of the Fe–Fe pairs at 2.71 Å, half at 5.13 Å, half at 6.39 Å and all at 7.13 Å", "energy_meV_per_magnetic_atom": -39}, {"order": "spins opposed in all of the Fe–Fe pairs at 2.71 Å, half at 5.13 Å, none at 6.39 Å and half at 7.13 Å", "energy_meV_per_magnetic_atom": -15.2}, {"order": "parallel spins", "energy_meV_per_magnetic_atom": 0}]}, "structure": {"cell": {"a": 2.714, "b": 14.001, "c": 8.725}, "sites": [["Fe", "4a", 0, 0.1682, 0], ["Ru", "4a", 0, 0.2782, 0.249], ["Ir", "4a", 0, 0.0564, 0.7526], ["Ir", "4a", 0, 0.1699, 0.4993], ["Ir", "4a", 0, 0.3855, 0.7471], ["Ir", "4a", 0, 0.4979, 0.5017]], "relaxed_in": "r²SCAN", "starting_structure": "a calculated one from the Alexandria database"}, "ground_state": {"method": "r²SCAN", "program": "dft", "energy_above_hull_meV_per_atom": 71}, "notes_on_the_results": {"notes": ["By their coarse meshes of k-points, the list's energies can be several meV off.", "Spins are parallel out to 2.71 Å, and opposed in all of the Fe–Fe pairs at 5.11 Å and in none at 5.43 Å. The spins form alternating (001) layers, 4.4 Å apart.", "This is the lowest state found from 11 collinear starts. The list's distances and energies, per Fe, are from rougher runs with fewer k-points, on the structure relaxed from parallel spins. With the two compared states relaxed and with the full k-points, this state lies 90 meV per Fe below parallel spins. The list leaves out further states, from −27 up."]}}